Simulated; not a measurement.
{"formula": "Hf2MoSn", "space_group": "P4/mmm", "property": "Bader charges", "method": {"name": "r²SCAN, with Bader's analysis of the density", "program": "our DFT code", "known_error": "In our tests on over 100 crystals, our DFT code's and VASP's mean charges of an element differed by 0.01 e in the median, and by about 0.3 e at most, in perchlorates, where our DFT code's match a calculation with all the electrons."}, "notes": ["A Bader charge is not an oxidation state: in a salt it's usually smaller, and in an alloy it also counts how the atoms share the space.", "Our own script averages the atoms' charges, and gives any maximum of the density on a bond between two like atoms of a non-metal or metalloid to those atoms.", "Electrons between the atoms, as in an electride, count as an atom's unless the density has a maximum there.", "The values leave out spin–orbit coupling."], "values": {"mean_charges_e": {"Hf": 1.08, "Mo": -1.03, "Sn": -1.12}, "mean_basin_volumes_Å3": {"Hf": 15.8, "Mo": 22.1, "Sn": 25.4}}, "structure": {"cell": {"a": 3.524, "c": 6.371}, "sites": [["Hf", "2g", 0, 0, 0.233], ["Mo", "1c", 0.5, 0.5, 0], ["Sn", "1d", 0.5, 0.5, 0.5]], "relaxed_in": "r²SCAN", "starting_structure": "a calculated one from the Alexandria database"}, "ground_state": {"method": "r²SCAN", "program": "our DFT code", "energy_above_hull_meV_per_atom": 30, "magnetic_order": "none"}, "run_times": {"this_property": ["Our DFT code, r²SCAN single point with Bader charges (4 atoms, 2,700 k-points): 24 s on 4 vCPUs (AMD EPYC)."]}}